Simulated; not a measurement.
{"material": "A free film of monoclinic (P2₁/c) Hf0.5Zr0.5O2 with (-101) faces, 8 layers of cations thick, at its crystal's own lattice, with 1 × (O replaced by 2 F) on each face of the cell", "series": ["A free film of monoclinic (P2₁/c) Hf0.5Zr0.5O2 with (-101) faces, 8 layers of cations thick, at its crystal's own lattice, with both faces ended alike. What changes is the ending.", "A free film of a compound in the phase monoclinic (P2₁/c) with (-101) faces, 8 layers of cations thick, at its crystal's own lattice, with 1 × (O replaced by 2 F) on each face of the cell. What changes is the compound.", "A free film of Hf0.5Zr0.5O2 with faces that come from the fluorite cube's {110}, 8 layers of cations thick, at its crystal's own lattice, with 1 × (O replaced by 2 F) on each face of the cell. What changes is the phase and its face.", "A free film of monoclinic (P2₁/c) Hf0.5Zr0.5O2 with (-101) faces, 8 layers of cations thick, at its crystal's own lattice, with n × (O replaced by 2 F) on each face of the cell. What changes is the number n."], "method": "Plane-wave PAW DFT in VASP 6.6.1, with static nuclei and a 600 eV cutoff, on a neutral periodic film of Zr8Hf8O30F4 with 14 Å of vacuum and a dipole correction. It was cut from the crystal's r²SCAN+rVV10 structure (indexed on a cell of 5.107, 5.209 and 5.268 Å at 90.0°, 99.2° and 90.0°), with a face of 5.209 × 6.726 Å at 90.0°. Hf and Zr fill alternate planes, which cross the film. Energies are on a 2×1 k-mesh that is shifted off Γ. Levels are on a 2×2 one with Γ, which can miss a band's edge, and so are HSE06's energies, as differences from r²SCAN+rVV10's. One-shot HSE06 is HSE06's energy and levels on r²SCAN+rVV10's orbitals, without self-consistency. There is no vibrational energy, substrate or electrode. The learned potential PET-MAD, with an electrostatic term of ours, relaxed 572 arrangements of a face on 2 cuts of the crystal, with the inside held, and then 34 whole films. With its steps, r²SCAN+rVV10 relaxed 2 structures, and this is the lowest that keeps the phase. The others ended +0.01 eV from it. No larger cell was searched, and no other phase unless the film fell into it. Every atom was free, with no symmetry. The other functionals' values are single points on that structure and on its crystal's. By our own marks, a film keeps its phase if at most a twentieth of its middle layers' bonds break, as few are new, and as vectors they lie within 0.42 Å of the crystal's on average. A bond that moves by over 1.2 Å counts as broken.", "known_errors": ["We have no measured energy for this sort of ending.", "The crystals' ionisation energies in HSE06, one-shot or self-consistent, against 9 from photoemission on oxides and GaN: 7% off on average (our mark is 10%), and 3 are too large in size; the changes between them are 71% off (mark 50%), and 24 of 27 go the right way. This missed our marks.", "A search with twice the effort, from another seed, found a lower form, by over 0.02 J/m², in 3 of 34 films with an ending or moved ions that keep their phase. The largest gain was 0.09 J/m², or 8% of their mean surface energy.", "The records give the forms so found, but a film with no such start may have missed as much.", "In PBEsol, Quantum ESPRESSO's energies for each area differ from VASP's by 1.1% on average, in 82 of our bare films.", "On average over the 306 of our bare Hf0.5Zr0.5O2 films that had both, one-shot HSE06 differs from self-consistent HSE06 by 0.2% in the energy for each area, +0.05 eV (+0.6%) in the ionisation energy and +0.13 eV (+2.4%) in the gap."], "thickness_at_the_crystal's_density_nm": 1.58, "r²SCAN+rVV10_phase": "Of the 78 bonds that its middle has as cut, it has broken 0, and it has made 0 new. As vectors they lie 0.09 Å from the crystal's. The coordination there is 6.7. So it keeps its phase.", "energies": {"about": "The film's energy over that of its crystal and the gases, for the area of its two faces, so it's their mean. The cell takes up 4 HF and gives off 2 H2O, as free molecules at 0 K.", "surface_energy_J_per_m2": {"r²SCAN+rVV10": 0.47, "r²SCAN": 0.241, "PBEsol": 0.251, "LDA": 0.4, "one-shot HSE06": 0.16, "spread_as_percent_of_the_main_value": 66}, "the_compound's_usual_phase": "monoclinic (P2₁/c)", "the_film's_energy_over_that_phase's_crystal_and_the_gases_meV_per_cation": {"r²SCAN+rVV10": 128.6, "r²SCAN": 65.9, "PBEsol": 68.5, "LDA": 109.4, "one-shot HSE06": 43.8}, "coverage": "2.85 × (O replaced by 2 F) per nm²", "energy_of_the_change_from_the_bare_film_eV": {"for": "each (O replaced by 2 F)", "r²SCAN+rVV10": -2.746, "r²SCAN": -2.814, "PBEsol": -2.519, "LDA": -2.575, "one-shot HSE06": -2.742, "methods_agree_on_the_sign": "yes"}}, "r²SCAN+rVV10_stress": {"about": "The film's stress beyond its crystal's, as the mean of its two faces. It's positive where a face would shrink, and x is along the cell's first axis.", "surface_stress_N_per_m": {"xx": 0.97, "yy": 2.03, "xy": 0.01}}, "levels_eV": {"the_top's_vacuum_over_the_bottom's": {"r²SCAN+rVV10": 0.0, "r²SCAN": 0.0, "PBEsol": 0.0, "LDA": 0.0}, "about_the_edges": "Against the vacuum beside each face. The film's own edges are its last filled and first empty levels, wherever in the film they lie. The crystal's edges are those of the bulk, placed by the mean potential at the middle layers' cations, so they leave out surface states and confinement.", "the_film's_own_edges": {"r²SCAN+rVV10": {"top": {"ionisation_energy": 8.64, "electron_affinity": 4.27}, "bottom": {"ionisation_energy": 8.64, "electron_affinity": 4.27}, "gap": 4.38}, "one-shot HSE06": {"top": {"ionisation_energy": 9.39, "electron_affinity": 3.81}, "bottom": {"ionisation_energy": 9.39, "electron_affinity": 3.81}, "gap": 5.58}}, "the_crystal's_edges": {"r²SCAN+rVV10": {"top": {"ionisation_energy": 8.65, "electron_affinity": 4.39}, "bottom": {"ionisation_energy": 8.65, "electron_affinity": 4.39}, "gap": 4.27}, "one-shot HSE06": {"top": {"ionisation_energy": 9.39, "electron_affinity": 3.94}, "bottom": {"ionisation_energy": 9.39, "electron_affinity": 3.94}, "gap": 5.45}}, "change_in_the_crystal's_ionisation_energy_from_the_bare_film_as_the_faces'_mean": {"r²SCAN+rVV10": 1.95, "one-shot HSE06": 1.95, "methods_agree_on_the_sign": "yes"}}, "r²SCAN+rVV10_structure": {"about": "Coordinations are Hoppe's effective ones, with their weighted bond lengths. An anion's charge is Bader's, with its hydrogens'. A face's anions are those down to 1.2 Å under its outer layer of cations.", "space_group_within_0.05_A": "P2_1", "its_cut_leaves_two_like_faces": true, "the_crystal": {"coordination": 6.7, "bond_A": 2.134, "bader_charge_e": 2.66, "anions": ["4 O on 3 cations at 2.09 Å, -1.31 e", "4 O on 4 cations at 2.20 Å, -1.36 e"]}, "layers_of_cations_from_the_top": {"coordination": [5.6, 6.7, 6.7, 6.7, 6.7, 6.7, 6.7, 5.6], "bond_A": [2.07, 2.135, 2.135, 2.134, 2.134, 2.135, 2.135, 2.07], "bader_charge_e": [2.68, 2.67, 2.66, 2.66, 2.66, 2.66, 2.67, 2.68]}, "spacings_between_them_A": [1.849, 2.058, 1.983, 1.979, 1.983, 2.058, 1.849], "their_changes_from_the_crystal's_percent": [-6.2, 4.1, 0.6, 0.1, 0.6, 4.0, -6.2], "each_face's_anions_and_any_foreign_ones_inside": {"top": ["1 F on 1 cation at 1.90 Å, -0.67 e", "1 F on 2 cations at 2.19 Å, -0.75 e", "4 O on 3 cations at 2.10 Å, -1.31 e"], "bottom": ["1 F on 1 cation at 1.90 Å, -0.67 e", "1 F on 2 cations at 2.19 Å, -0.75 e", "4 O on 3 cations at 2.10 Å, -1.31 e"]}, "cell_A": [[5.209, 0.0, 0.0], [0.0, 6.726, 0.0], [0.0, 0.0, 32.2]], "fractional_positions": {"F": "0.9700 0.1275 0.7825; 0.8613 0.7859 0.7441; 0.3617 0.7334 0.2559; 0.4701 0.3914 0.2175", "Zr": "0.9785 0.1101 0.7238; 0.4599 0.8706 0.6470; 0.9583 0.6097 0.5997; 0.4584 0.3881 0.5222; 0.9585 0.1313 0.4778; 0.4585 0.9097 0.4003; 0.9602 0.6489 0.3530; 0.4788 0.4091 0.2762", "O": "0.7711 0.3831 0.7168; 0.2468 0.3361 0.7115; 0.2087 0.8842 0.6965; 0.6874 0.0576 0.6813; 0.7545 0.6460 0.6587; 0.2647 0.5777 0.6493; 0.3147 0.1529 0.6305; 0.8226 0.3230 0.6193; 0.7570 0.9059 0.5960; 0.2435 0.8376 0.5887; 0.1691 0.4135 0.5653; 0.6666 0.5842 0.5578; 0.7431 0.1640 0.5349; 0.2571 0.0935 0.5275; 0.3255 0.6785 0.5037; 0.8256 0.8409 0.4962; 0.7571 0.4259 0.4725; 0.2433 0.3554 0.4651; 0.1665 0.9352 0.4422; 0.6693 0.1060 0.4347; 0.7435 0.6818 0.4113; 0.2572 0.6135 0.4040; 0.3229 0.1964 0.3807; 0.8150 0.3665 0.3695; 0.7649 0.9418 0.3507; 0.2549 0.8732 0.3413; 0.1873 0.4618 0.3186; 0.7088 0.6351 0.3035; 0.7471 0.1833 0.2884; 0.2715 0.1362 0.2832", "Hf": "0.0328 0.5965 0.7035; 0.5422 0.3471 0.6655; 0.0399 0.1284 0.5849; 0.5399 0.8717 0.5393; 0.0399 0.6478 0.4607; 0.5401 0.3910 0.4151; 0.0423 0.1724 0.3345; 0.5332 0.9228 0.2964"}}, "notes_on_the_results": {"doubts": ["The bare film that its change counts from lies on another cut of the crystal, so that change includes rearranging the film from one cut to the other."]}, "run_times": ["a crystal's r²SCAN+rVV10 relaxation in VASP, with steps from PET-MAD (12 atoms): 255 s on 16 vCPUs (AMD EPYC).", "a search of the faces with the learned potential PET-MAD, 6 runs (48 to 50 atoms): 118 to 491 s each on 16 vCPUs (AMD EPYC, Intel Xeon).", "a film's r²SCAN+rVV10 relaxation in VASP, with steps from PET-MAD, 8 runs (48 to 50 atoms): 436 to 1,293 s each on 16 vCPUs (AMD EPYC, Intel Xeon).", "relaxations with the learned potential PET-MAD, 2 runs (48 to 50 atoms): 28 to 52 s each on 8 vCPUs (AMD EPYC).", "a film's single points in VASP, in r²SCAN+rVV10, r²SCAN, PBEsol and the LDA, with Bader's charges by critic2, 2 runs (48 to 50 atoms): 437 to 730 s each on 16 vCPUs (Intel Xeon).", "a film's one-shot HSE06 single point in VASP, after one in r²SCAN+rVV10, 2 runs (48 to 50 atoms): 672 to 904 s each on 16 vCPUs (AMD EPYC).", "a crystal's single points in VASP, in r²SCAN+rVV10, r²SCAN, PBEsol and the LDA, with Bader's charges by critic2 (12 atoms): 119 s on 8 vCPUs (Intel Xeon).", "a crystal's one-shot HSE06 single point in VASP, after one in r²SCAN+rVV10, 2 runs (12 atoms): 100 to 210 s each on 8 vCPUs (AMD EPYC, Intel Xeon).", "a crystal's single points in VASP, in r²SCAN+rVV10, r²SCAN, PBEsol and the LDA, with Bader's charges by critic2 (12 atoms): 322 s on 16 vCPUs (AMD EPYC).", "a film's HSE06 single point in VASP, after one in r²SCAN+rVV10 (48 atoms): 4,838 s on 32 vCPUs (Intel Xeon).", "a crystal's HSE06 single point in VASP, after one in r²SCAN+rVV10 (12 atoms): 904 s on 16 vCPUs (AMD EPYC).", "a molecule's r²SCAN+rVV10 relaxation in VASP, and its single points in the other functionals, 2 runs (2 to 3 atoms): 457 to 496 s each on 16 vCPUs (AMD EPYC)."]}